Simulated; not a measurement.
{"film": "amorphous In–Ga–Zn oxide (In:Ga:Zn = 1:2:1)", "defect": "one added H", "method": "Plane-wave PAW DFT in VASP 6.6.1, with the potentials In_d, Ga_d_GW, Zn, O and H, at 450 eV, in a periodic amorphous cell of about 72 metal atoms, made self-consistent at the one k-point (¼, ¼, ¼). Each run begins with a rough one in PBEsol, which in a charged cell gives a BRMIX warning, as it starts from neutral atoms. Every run is a single point at a structure that r²SCAN relaxed in our DFT code, in a cell that a learned potential had quenched. A defect's structure is a minimum from a search about one site. It needn't be the lowest there, nor its charge the stable one. The cell has one defect for about 100 O, and a uniform background cancels any charge. Its O are matched to the perfect film's by the least movement, which also names any vacant site, and a distance from the defect is from the nearest of that site and its H. r²SCAN and LAK are meta-GGAs, and HSE06 is a screened hybrid. A quadrupole coupling, as NMR sees it, is C_Q = eQV_zz/h, where V_zz is the largest principal value in size of the electric field gradient at the nucleus, with the atoms at rest and no spin. η is that tensor's asymmetry, from 0 to 1, and near 1 the sign of C_Q means little. Q is 2.85783 for ²H, −25.58 for ¹⁷O, 772 for ¹¹⁵In, 107 for ⁷¹Ga and 122 for ⁶⁷Zn, in mb (Pyykkö, Mol. Phys. 116, 1328, 2018), the last good to 8%. The cores are frozen, so their polarisation is left out. The atoms described are any H, any hydroxyl's O, the nearest metal to any H on metal and, where electrons are trapped, the nearby metal or pair of metals whose spheres gain most s electrons in r²SCAN. Beside an H, those must also match the metals that hold the electrons in our DFT code. If that leaves no O or no metal, the most changed one is added, which is that within 4 Å whose 1s level the defect moves most, up or down. In, Ga and Zn count as bonded to O within 2.65, 2.35 and 2.5 Å, and to H within 2.45, 2.2 and 2.25, and H to O within 1.3.", "film's_making": "The film is modelled by 8 cubic, periodic and stoichiometric cells of 171 atoms, with no surface and no hydrogen of their own. A learned potential cooled each from a melt, at 10 K/ps from 1,900 to 700 K, at no pressure. r²SCAN relaxed the cells to zero pressure, though a cube keeps a shear stress of about 1 GPa, and aged them: it put a vacancy (neutral, and +2) or a proton at each O, or a hydride beside each metal atom, relaxed, undid that and relaxed again, and kept any form that was over 0.04 eV lower with no O–O or metal–metal bond. A wider search can still find lower ones. A sputtered or ALD film isn't made so, and its structure may differ.", "known_errors": "Against PySCF's r²SCAN with all electrons in 11 small molecules, the gradients at In, Ga and Zn were on average 10 to 12% too small with the usual potentials, and 2 to 4% with semicore ones, which free the next s and p shells. With either they were about 4% too small at O, and 3% too large at H. In four cells of amorphous InGaZnO₄, semicore potentials raised In's by 10%, Ga's by 9% and Zn's by 4%. No value here is corrected for that. In five defects' cells with the usual potentials, a cutoff of 600 eV or four k-points moved an element's in r²SCAN by under 1% on average. No larger cell was tried, and no second code has repeated a film.", "lab_check": "Against seven measured couplings of Zn, Ga and O in crystalline oxides and hydroxides, r²SCAN's median miss was 20%, which misses our bar of 15%, LAK's 20% and HSE06's 18%. r²SCAN's were 20 to 26% too small at three Ga, 43% at the one Zn, and up to 17% too large at three O. With semicore potentials, which we tried afterwards, its median miss was 18%. We found none at In or H, or in a film.", "series": "Quadrupole couplings: added H atoms in amorphous In–Ga–Zn oxide (In:Ga:Zn = 1:2:1)", "cell": {"name": "cell 3, site 150", "atoms_with_no_defect": "In18 Ga36 Zn18 O99", "side_Å": 12.83, "film's_density_g/cm³": 5.66}, "charge": "+1", "hydrogen_is": "a hydroxyl", "atoms_within_4_Å_of_the_defect_or_described_below,_by_their_numbers_in_this_cell,_xyz_in_Å": "H 171: 0.00 0.00 0.00; O 120: -0.13 0.82 0.50; O 150: 1.28 -1.49 0.72; Zn 70: -1.89 0.47 1.45; O 159: -1.55 -1.45 1.44; In 17: 1.83 0.18 1.81; In 3: 0.85 2.43 -0.52; O 136: -0.29 -1.54 -2.17; O 104: -0.03 1.56 -2.35; Ga 53: -0.06 -2.55 1.45; O 151: 2.61 1.34 0.17; Ga 19: 0.66 -0.07 -2.97; Ga 50: -2.12 -1.23 -2.32; O 98: 0.52 0.93 3.22; O 158: -3.15 -1.06 -0.79; O 74: -2.82 2.02 0.78; O 147: 2.45 0.07 -2.69; Zn 71: 2.64 -2.64 -0.08; Zn 66: 3.73 0.30 -0.99; O 133: -0.75 3.79 -0.20; O 153: -0.02 -3.91 0.14; Ga 37: -2.92 -2.52 0.82", "nuclei": [{"nucleus": "²H of atom 171", "is": "a hydroxyl's H", "neighbours_(and_how_many_O_each_metal_has)": "nearest O at 0.973 and 2.09 Å; its O has Zn at 2.03 Å (4 O), In at 2.14 Å (6 O), In at 2.44 Å (6 O)", "C_Q_MHz": {"r²SCAN": 0.274, "LAK": 0.274, "HSE06": 0.276}, "η": {"r²SCAN": 0.07, "LAK": 0.07, "HSE06": 0.07}}, {"nucleus": "¹⁷O of atom 120", "is": "a hydroxyl's O", "neighbours_(and_how_many_O_each_metal_has)": "Zn at 2.03 Å (4 O), In at 2.14 Å (6 O), In at 2.44 Å (6 O); H at 0.973 Å", "from_the_defect_Å": 0.97, "in_the_perfect_film": "Ga at 1.82 Å (4 O), Zn at 2.01 Å (5 O), In at 2.10 Å (6 O)", "moved_from_there_Å": 0.61, "in_the_perfect_film_in_r²SCAN": {"C_Q_MHz": 4.58, "η": 0.66}, "C_Q_MHz": {"r²SCAN": -6.16, "LAK": -6.49, "HSE06": -6.14}, "η": {"r²SCAN": 0.76, "LAK": 0.67, "HSE06": 0.78}}, {"nucleus": "¹¹⁵In of atom 3", "is": "the most changed metal within 4 Å", "neighbours": "O at 2.13, 2.14, 2.18, 2.21, 2.21 and 2.46 Å; nearest metal Zn at 3.22 Å", "from_the_defect_Å": 2.63, "in_the_perfect_film": "O at 2.10, 2.11, 2.16, 2.23, 2.31 and 2.42 Å; nearest metal Zn at 3.16 Å", "moved_from_there_Å": 0.11, "in_the_perfect_film_in_r²SCAN": {"C_Q_MHz": 96, "η": 0.96}, "C_Q_MHz": {"r²SCAN": 147, "LAK": 147, "HSE06": 154}, "η": {"r²SCAN": 0.42, "LAK": 0.41, "HSE06": 0.43}}], "other_atoms_within_4_Å": {"columns": "the atom (and its neighbours), its distance from the defect in Å, C_Q in MHz in the perfect film in r²SCAN, the same here in r²SCAN, LAK and HSE06, and η here in r²SCAN", "rows": ["O 150 (InGaZn, was InGa2Zn) 2.09 2.40 4.46 4.19 4.61 0.33", "Zn 70 (4 O, was 5 O) 2.43 23.1 36.1 36.9 36.3 0.52", "O 159 (Ga2Zn) 2.57 5.04 4.96 4.69 5.13 0.16", "In 17 (6 O, was 5 O) 2.58 -111 -190 -189 -200 0.88", "O 136 (InGa2) 2.68 5.25 5.50 5.13 5.73 0.39", "O 104 (InGa2) 2.82 4.72 5.53 5.22 5.72 0.17", "Ga 53 (4 O, was 5 O) 2.94 18.0 5.9 6.0 6.0 0.65", "O 151 (In2Zn2) 2.94 -2.45 1.86 1.79 1.98 0.87", "Ga 19 (4 O) 3.05 21.4 13.3 13.2 13.8 0.59", "Ga 50 (4 O) 3.37 10.1 12.7 12.8 13.3 0.91", "O 98 (InGaZn, was InGaZn2) 3.39 3.57 5.25 4.93 5.44 0.05", "O 158 (Ga3) 3.41 5.73 5.51 5.20 5.69 0.48", "O 74 (GaZn2) 3.55 5.15 5.21 4.86 5.35 0.18", "O 147 (InGaZn2, was GaZn2) 3.64 4.38 3.65 3.39 3.84 0.72", "Zn 71 (4 O) 3.73 18.4 -16.7 -16.8 -17.3 0.35", "Zn 66 (4 O) 3.87 15.7 27.2 27.9 27.9 0.52", "O 133 (InGa2) 3.87 5.31 5.26 4.93 5.47 0.39", "O 153 (InGa2) 3.91 4.97 5.10 4.77 5.33 0.29", "Ga 37 (5 O) 3.95 -25.6 -28.7 -29.0 -29.9 0.51"]}, "run_times": ["r²SCAN ground state, with core levels and field gradients, in VASP, 2 runs (171 to 172 atoms): 777 to 829 s each on 16 vCPUs (Intel Xeon).", "LAK ground state, with core levels and field gradients, in VASP (172 atoms): 1,128 s on 16 vCPUs (AMD EPYC).", "HSE06 ground state, with core levels and field gradients, in VASP (172 atoms): 3,975 s on 16 vCPUs (AMD EPYC)."]}